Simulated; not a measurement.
{"formula": "YScCr2O8", "space_group": "F222", "property": "lattice thermal conductivity", "of": {"temperature_K": 300}, "method": {"name": "the phonons' Boltzmann equation with three-phonon, four-phonon and isotope scattering but none by spins, and wave-like tunnelling between branches, on forces from r²SCAN+U", "program": "The DFT code, phono3py 4.13 and FourPhonon 1.3, with our own scripts for the force constants", "known_error": "Our test against measurement left out runs that failed such a check."}, "notes": ["Y and Sc are ordered here on sites with like surroundings, over which a real sample may mix them at random. The conductivity is the ordered model's. Scattering by disorder is left out, so the disordered alloy's may be several times lower, above all where it mixes unlike masses.", "The forces are those of the ferromagnetic state that was calculated, at 0 K. Heat that the spins carry is left out, and so is their scattering of phonons. That scattering would lower the lattice's part, above all where the spins are disordered. In our test at 300 K, MnF₂, MnO and MnTe, and NiO and Fe₂O₃ with a U, came out at 0.7 to 1.4 times their measured conductivities, but Cr₂O₃ at 3.4 times.", "An element's sites are numbered in the order in which the structure lists them.", "Wavevectors q are in the reciprocal axes of the conventional cell.", "The remaining notes are on the crystal's structure and ground state.", "r²SCAN+U can choose the wrong magnetic order, or give one to a crystal that really has none.", "With a U, an order of the d orbitals can distort a crystal far more than it really does."], "caution": "Some of these results are doubtful; see the notes after them.", "structure": {"cell": {"a": 6.14, "b": 9.797, "c": 9.885}, "sites": [["Y", "4a", 0, 0, 0], ["Sc", "4d", 0.25, 0.25, 0.75], ["Cr", "4b", 0, 0, 0.5], ["Cr", "4c", 0.25, 0.25, 0.25], ["O", "16k", 0.0681, 0.1561, 0.1625], ["O", "16k", 0.1722, 0.0942, 0.5969]], "relaxed_in": "r²SCAN+U (U = 1 eV on Cr)", "starting_structure": "a calculated one from the Alexandria database"}, "values": {"conductivity_W_per_m_K": null}, "ground_state": {"method": "r²SCAN+U", "program": "dft", "energy_above_hull_meV_per_atom": 64, "magnetic_order": "ferromagnetic"}, "notes_on_the_results": {"notes": ["Those differ slightly, which adds to the error of any difference between the runs, and can by itself fail a check.", "The conductivity isn't settled, since the fitted force constants miss the harmonic forces by 7.1%, where the limit is 5%. That is a failure of the fit, which in a magnet or a metal can come of the electrons changing their state as the atoms move.", "The fitted force constants miss the cubic forces by 25.9%, where the limit is 25%. That is a failure of the fit, which in a magnet or a metal can come of the electrons changing their state as the atoms move. The solution itself came to 2.53 W/(m K), as a mean over directions. That and the figures below may be far off, and count as no values. The force constants were fitted to the forces in 112 randomly displaced supercells, without the long-range forces of Born charges, for which the crystal's gap in r²SCAN+U is too narrow.", "By direction, the solution came to 3.36 W/(m K) along a, 2.22 along b and 2.00 along c.", "The heat capacity is 2.54 MJ/(m³ K). In displacements as large as classical thermal motion's, the cubic forces are 17% of the harmonic ones. The strongest bonds set that figure, which says little of a loosely held atom. Over all the modes, most of which carry little heat, the phonons' widths are on average 4.9% of their frequencies. Four-phonon collisions make 6% of the scattering of those that carry the heat.", "Half of the heat is carried by phonons below 80 cm⁻¹, and nine tenths below 251, in a spectrum that reaches 945 and whose widest gap runs from 440 to 687. Half is carried by free paths of over 6.7 nm, in modes that hold 1.3% of the heat capacity. Half is carried by phonons that are faster than 3.3 km/s, and half by those that live longer than 1.8 ps. These medians follow whichever modes still carry the heat, so more scattering can raise them.", "By frequency, in steps of 50 cm⁻¹ from zero, the shares of the heat are 25, 35, 16, 10, 3, 3, 1 and 2%, with 4% above 400. By branch, counted from the lowest at each wavevector, the first 6 carry 24, 20, 21, 5, 3 and 3%, and the other 30 together 24%.", "These are the 8 modes with the largest shares of the heat on this mesh of 700 wavevectors, each with its number of equivalent wavevectors, its frequency, speed and lifetime, and their joint share: branch 3 at q = (0, 1/5, 0), ×2, 46 cm⁻¹, 6.6 km/s, 11 ps, 3.3%; branch 3 at q = (1/7, 0, 0), ×2, 68 cm⁻¹, 8.6 km/s, 4.7 ps, 2.9%; branch 3 at q = (0, 0, 1/5), ×2, 44 cm⁻¹, 6.4 km/s, 9.9 ps, 2.8%; branch 3 at q = (1/7, 0, 1/5), ×4, 79 cm⁻¹, 7.6 km/s, 3.0 ps, 2.3%; branch 3 at q = (1/7, 1/5, 0), ×4, 79 cm⁻¹, 7.6 km/s, 3.0 ps, 2.2%; branch 3 at q = (1/7, 1/5, 1/5), ×8, 90 cm⁻¹, 6.9 km/s, 1.9 ps, 2.0%; branch 1 at q = (1/7, 1/5, 1/5), ×8, 35 cm⁻¹, 3.1 km/s, 8.4 ps, 1.9%; branch 2 at q = (1/7, 0, 1/5), ×4, 40 cm⁻¹, 3.9 km/s, 8.1 ps, 1.6%. The modes nearest Γ also stand for the longer waves that the mesh misses, so their shares, and those of the lowest frequencies, depend on the mesh.", "It would be 6% higher without four-phonon scattering, the same with one isotope of each element, and the same by relaxation times. Tunnelling between modes gives 23% of it, or 0.57 W/(m K), which is left out of the shares of the heat above. Our own correction for the longest sound waves, which phono3py's mesh samples poorly, gives 10% of the conductivity. In grains of 100 nm, whose walls scatter every phonon, it is 2.26 W/(m K), or 89% as much. That includes 0.57 W/(m K) of tunnelling, which was calculated again with the walls' scattering added to the modes' widths. Of the heat in those grains, tunnelling aside, half is carried below 90 cm⁻¹ and nine tenths below 264, and the lowest three branches carry 61%. With tunnelling, the conductivity within such a grain is 3.06 W/(m K) along a, 1.94 along b and 1.79 along c. Tunnelling isn't calculated again for the mean values without four-phonon scattering and with one isotope of each element, but is held at 0.57 W/(m K).", "By the fitted force constants, the lowest optical mode at Γ is 89 cm⁻¹, with 99% of its kinetic energy on O (64% on O1 and 34% on O2); and the lowest mode of the waves that double the cell, at the zone-boundary point q = (1, 0, 0), is 64 cm⁻¹, with 33% of its kinetic energy on O (21% on O1 and 13% on O2), 29% on Cr (16% on Cr2 and 13% on Cr1), 25% on Y and 12% on Sc. A mode can be low because its atoms are heavy, so these shares needn't show which atom is held most loosely.", "At 300 K its phonons are strongly damped. Heat then also shifts their frequencies, which is left out, and can change the value by a third or more.", "A separate calculation of its harmonic spectrum, by frozen waves, found no imaginary mode at its own wavevectors.", "The remaining notes are on the crystal's structure and ground state.", "The crystal's structure is within 0.1 Å of space group I-4m2.", "The crystal's relaxation began in space group I-4m2 with 12 atoms in the primitive cell, and didn't keep that symmetry.", "In our tests on oxides of tetravalent or pentavalent Cr, so narrow a gap in r²SCAN with a U was typically a quarter of HSE06's. So it may be several times too narrow, though the only one that we could set against measurement was too wide."]}, "run_times": {"this_property": ["Drawing of randomly displaced supercells: 2 s on 4 vCPUs (Intel Xeon).", "r²SCAN+U single point, 120 runs (spin-polarised): from 61 s (36 atoms, 45 k-points) to 32 min (60 atoms, 4×4×4 k-mesh) on 16 vCPUs, summing to 17 h.", "r²SCAN+U single point, with its SCF unconverged, 2 runs (spin-polarised): 23 min (36 atoms, 108 k-points) and 62 min (60 atoms, 72 k-points) on 16 vCPUs (Intel Xeon).", "r²SCAN+U single point, 2 runs (spin-polarised): 28 min (36 atoms, 108 k-points) and 77 min (60 atoms, 72 k-points) on 32 vCPUs (Intel Xeon).", "phono3py and FourPhonon, phonon Boltzmann transport with three-phonon scattering and randomly sampled four-phonon processes, after a fit of force constants to given forces (12 atoms, 700 three-phonon q-points): 3.5 min on 16 vCPUs (AMD EPYC).", "Together these used 357 vCPU-hours."]}}